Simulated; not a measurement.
{"formula": "Ta3Ge", "space_group": "I-4", "property": "vacancy", "of": {"defect": "Ge vacancy", "charge": 0}, "method": {"name": "r²SCAN supercell, relaxed in a fixed cell", "program": "dft", "known_error": "In 25 pure metals the vacancy's energy was 0.3 eV from the measured one on average and up to 1.1 eV off; no alloy or metallic compound was checked, and of magnetic compounds only two oxides, whose O vacancies were 0.3 and 0.9 eV too high."}, "notes": ["It is in a supercell of 48 atoms that repeats every 10.4 Å.", "In the compound the chemical potential of Ge is at most its element's, and wherever it is lower, the vacancy costs less by as much.", "The values leave out spin–orbit coupling.", "The remaining notes are on the crystal's structure and ground state.", "A real form can lie above another if it is made at high pressure or temperature. DFT can also misrank two forms, as r²SCAN puts rutile above anatase, and hcp Co above bcc."], "structure": {"cell": {"a": 10.354, "c": 5.157}, "sites": [["Ta", "8g", 0.0152, 0.1441, 0.2404], ["Ta", "8g", 0.084, 0.5986, 0.0205], ["Ta", "8g", 0.1893, 0.7151, 0.4903], ["Ge", "8g", 0.0271, 0.2093, 0.7366]], "relaxed_in": "r²SCAN", "starting_structure": "a calculated one from the Materials Project"}, "values": {"formation_energy_with_its_atom_put_in_its_element_eV": 3.57, "the_same_with_no_atom_moved_eV": 4.16, "element_as": "Ge (space group Fd-3m)", "change_of_net_moment_muB": 0.0}, "ground_state": {"method": "r²SCAN", "program": "dft", "energy_above_hull_meV_per_atom": 19, "magnetic_order": "none"}, "notes_on_the_results": {"notes": ["Relaxing moves the nearest atoms: 9 Ta by between 0.30 Å inwards and 0.09 Å outwards.", "A learned potential (PET-OMat) gave DFT its first guess, and found no other low minimum by pushing the atoms around this vacancy.", "The remaining notes are on the crystal's structure and ground state.", "The crystal lies 19 meV per atom above another structure of this formula, one from the Materials Project in space group P4_2/n."]}, "run_times": {"this_property": ["The learned potential PET-OMat, relaxations of a supercell with a vacancy (47 atoms, 1 defect position): 33 s on 16 vCPUs (AMD EPYC).", "r²SCAN relaxation in a fixed cell, 2 runs (3×3×3 k-mesh): 74 s (48 atoms, 5 steps) and 2.1 min (47 atoms, 7 steps) on 16 vCPUs (AMD EPYC).", "r²SCAN single point, 5 runs: from 48 s (47 atoms, 3×3×3 k-mesh) to 4.2 min (47 atoms, 200 k-points) on 16 vCPUs (AMD EPYC), summing to 10 min.", "r²SCAN single point (16 atoms, 81 k-points): 18 s on 4 vCPUs (AMD EPYC).", "Together these used 3.7 vCPU-hours.", "Its runs, timed or not, include those on the perfect crystal, but not any shared ones behind its element's energy."]}}